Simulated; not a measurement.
{"formula": "ScMg2Au", "space_group": "F-43m", "property": "Mössbauer parameters", "of": {"nucleus": "197Au"}, "method": {"name": "r²SCAN", "program": "dft", "known_error": "In our tests on ten salts, and no alloy, its splittings missed the measured ones by 0.4 mm/s on average, and by as much where they were small."}, "notes": ["The parameters are for atoms at rest. They are calculated with harder PAW data than usual. Velocities are for the γ ray of 77.3 keV.", "The line was fitted to shifts from −1.47 to +2.45 mm/s, so one outside that range may be further off.", "The values leave out spin–orbit coupling."], "structure": {"cell": {"a": 6.742}, "sites": [["Sc", "4a", 0, 0, 0], ["Mg", "4b", 0.5, 0.5, 0.5], ["Mg", "4c", 0.25, 0.25, 0.25], ["Au", "4d", 0.75, 0.75, 0.75]], "relaxed_in": "r²SCAN", "starting_structure": "a calculated one from the Open Quantum Materials Database"}, "values": {"sites": {"Au": {"isomer_shift_mm_per_s": null, "quadrupole_splitting_mm_per_s": 0}}}, "ground_state": {"method": "r²SCAN", "program": "dft", "energy_above_hull_meV_per_atom": 52, "magnetic_order": "none"}, "notes_on_the_results": {"notes": ["At Au the isomer shift comes out as +4.61 mm/s.", "By Löwdin's projections, Au's d orbitals hold 9.66 electrons. These counts move charge from anions to cations, so they compare only between sites with like neighbours, and to about 0.03 electron.", "The isomer shift is against a source in Pt, from the density at the nucleus by a straight line that is fitted to the measured shifts of 12 sites. It misses those by nearly a fifth of their range, so the shift isn't given as a value."]}, "run_times": {"this_property": ["r²SCAN single point with electric field gradients, 2 runs (4 atoms, 800 eV cutoff): 23 s (17×17×17 k-mesh) and 53 s (24×24×24 k-mesh) on 4 vCPUs (AMD EPYC).", "r²SCAN single point (4 atoms, 14×14×14 k-mesh): 6 s on 4 vCPUs (AMD EPYC).", "Together these used 5.5 vCPU-minutes."]}}